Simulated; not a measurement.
{"material": "amorphous Mg₀.₉Sc₀.₁O₁.₀₅ on GaN", "family": "amorphous insulators on GaN and silicon carbide", "design": {"channel": "GaN", "host": "Mg", "guest": "Sc", "share": 0.1, "nitrogen": 0}, "what": "one cell of amorphous Mg₀.₉Sc₀.₁O₁.₀₅", "formula": "Mg56Sc6O65", "method": "Quenched from the melt with the learned potential PET-MAD, which also gave the vibrations, and relaxed with its cell in r²SCAN (our DFT code). The gap with vibrations is from one snapshot, so its difference from the gap at rest is noisy. A gap is at Γ. It passes over one filled level for every 20 anions, and up to as many empty ones that are spread over fewer than ten atoms. The optical permittivity is from r²SCAN in VASP.", "check_against_measurements": {"summary": "Barriers for holes were compared with 18 photoemission values from three groups, mostly of simple oxides on GaN. A change of insulator within one group's values was 0.63 eV off, against 1.03 eV for predicting no change, but among the metal oxides alone it was hardly better than predicting no change. Barriers for electrons failed the same check (1.6 eV off, no better than no change), and oxynitrides, the interface's own dipole and the other properties are unchecked.", "properties": {"barrier for holes": {"bar": "missed, with an error in a change of 0.63 eV, where 0.5 was allowed and predicting no change gives 1.03", "least_change_taken_as_resolved": "0.65 eV"}}, "failed": {"barrier for electrons": "an error in a change of 1.63 eV, against a bar of 0.50 and 1.60 for predicting no change"}}, "known_limit": "Against 12 measured cases on GaN and SiC, ten of this method's conduction edges were within about 0.8 eV, as often high as low. MgO's was about 3 eV too low, and that of an oxide of Al and Ti 1.5 eV too high. So a change in the barrier for electrons between insulators was no better than predicting none.", "caveats": ["By our own rule, a cell is partly crystallised if its cations' strongest Bragg peak is over half a perfect crystal's. Glassy ones have 0.15 to 0.4 of it, and some lie between.", "The hybrid's gaps of these glasses can miss those of real films by about 2 eV either way. Silica's is 9.9 eV against a measured 8.9 (Afanas'ev and Stesmans, 2000), and MgO's barriers on GaN are 2.3 eV for holes and 0.1 for electrons, against a measured 1.2 and 2.8 (Supardan and colleagues, 2019)."], "quench_ps": 13.8, "partly_crystallised": false, "density_g_cm3": 2.907, "optical_permittivity_zz": 3.017, "gap_ev": {"r2scan": 3.484, "hse06": 4.428, "dielectric_dependent_pbe0": 5.918, "dielectric_dependent_pbe0_with_vibrations": 5.502}, "cations": {"Mg": {"anions_around": 4.393, "median_bond_angstrom": 2.008}, "Sc": {"anions_around": 5.5, "median_bond_angstrom": 2.078}}, "largest_force_left_ev_angstrom": 0.013, "structure_from_learned_potential": {"lattice_angstrom": [[11.548, 0.0, 0.0], [0.0, 11.548, 0.0], [0.0, 0.0, 11.548]], "sites_fractional": [["Mg", 0.3016, 0.4128, 0.0354], ["O", 0.958, 0.6521, 0.6907], ["O", 0.1949, 0.5383, 0.0301], ["Sc", 0.9025, 0.0272, 0.1478], ["O", 0.1403, 0.4368, 0.7904], ["O", 0.071, 0.8547, 0.6019], ["O", 0.4976, 0.7166, 0.7544], ["Mg", 0.0192, 0.5524, 0.823], ["O", 0.8204, 0.3019, 0.3927], ["Mg", 0.8806, 0.6652, 0.9768], ["O", 0.0822, 0.3866, 0.4564], ["O", 0.3572, 0.7396, 0.2682], ["O", 0.8808, 0.5003, 0.9184], ["O", 0.0565, 0.3086, 0.0265], ["Mg", 0.23, 0.9154, 0.5834], ["O", 0.4266, 0.4985, 0.1128], ["Mg", 0.0731, 0.4601, 0.1116], ["Mg", 0.4136, 0.4093, 0.2491], ["Mg", 0.2362, 0.6405, 0.1701], ["Mg", 0.6388, 0.6727, 0.8344], ["O", 0.1042, 0.5668, 0.2412], ["Mg", 0.1473, 0.5301, 0.3954], ["Mg", 0.4921, 0.6454, 0.0648], ["Mg", 0.9807, 0.0268, 0.8337], ["Mg", 0.7778, 0.9156, 0.8929], ["Mg", 0.0685, 0.8878, 0.0134], ["Mg", 0.672, 0.1747, 0.9395], ["Mg", 0.5299, 0.7238, 0.3252], ["O", 0.7124, 0.6743, 0.6745], ["Mg", 0.4178, 0.155, 0.1534], ["Mg", 0.9368, 0.5838, 0.2538], ["Mg", 0.7581, 0.6547, 0.4799], ["Mg", 0.0793, 0.7888, 0.7655], ["O", 0.307, 0.2908, 0.1619], ["Mg", 0.3407, 0.0512, 0.3815], ["Mg", 0.1229, 0.1559, 0.6362], ["Mg", 0.9078, 0.4314, 0.4791], ["O", 0.5349, 0.3408, 0.5292], ["O", 0.1173, 0.9319, 0.8557], ["O", 0.6836, 0.3688, 0.0623], ["Mg", 0.1614, 0.1805, 0.1013], ["O", 0.7411, 0.4931, 0.5231], ["Mg", 0.6093, 0.9894, 0.4799], ["O", 0.7615, 0.9246, 0.1869], ["Mg", 0.0973, 0.394, 0.6285], ["O", 0.5746, 0.6553, 0.4786], ["Mg", 0.4043, 0.2154, 0.8849], ["O", 0.3869, 0.5161, 0.634], ["O", 0.3641, 0.8047, 0.5573], ["O", 0.9059, 0.9724, 0.9817], ["Mg", 0.2713, 0.7775, 0.4099], ["Mg", 0.3788, 0.7902, 0.8418], ["O", 0.3333, 0.2265, 0.4227], ["Mg", 0.6696, 0.2558, 0.1984], ["Mg", 0.6024, 0.9711, 0.2271], ["O", 0.077, 0.0268, 0.1147], ["O", 0.6509, 0.0227, 0.8705], ["O", 0.5115, 0.9009, 0.1089], ["Sc", 0.8806, 0.3269, 0.0357], ["Mg", 0.2003, 0.6877, 0.9526], ["O", 0.9261, 0.5917, 0.4201], ["Sc", 0.5363, 0.776, 0.6024], ["Mg", 0.5254, 0.4189, 0.0007], ["Mg", 0.2486, 0.0295, 0.8355], ["O", 0.5599, 0.1305, 0.2555], ["O", 0.3957, 0.3816, 0.8978], ["O", 0.6121, 0.93, 0.6379], ["Mg", 0.3722, 0.164, 0.6047], ["Mg", 0.8114, 0.5243, 0.678], ["Mg", 0.2001, 0.2986, 0.3442], ["Mg", 0.5798, 0.5262, 0.6089], ["O", 0.9291, 0.4009, 0.6517], ["O", 0.1803, 0.7929, 0.101], ["O", 0.255, 0.3041, 0.6362], ["Sc", 0.361, 0.3913, 0.5154], ["Mg", 0.6129, 0.2853, 0.6754], ["O", 0.18, 0.6582, 0.4965], ["O", 0.6073, 0.6648, 0.1875], ["Mg", 0.7253, 0.4361, 0.8929], ["O", 0.7538, 0.1924, 0.6484], ["Mg", 0.295, 0.6625, 0.6303], ["O", 0.5681, 0.3558, 0.2962], ["O", 0.8567, 0.8009, 0.4966], ["Mg", 0.5191, 0.9915, 0.9743], ["Sc", 0.3391, 0.8619, 0.1386], ["O", 0.9583, 0.9642, 0.3207], ["O", 0.8322, 0.1926, 0.1502], ["Mg", 0.1208, 0.0203, 0.2796], ["O", 0.9176, 0.4233, 0.1812], ["Mg", 0.8781, 0.2654, 0.7395], ["O", 0.2545, 0.0575, 0.6648], ["O", 0.2361, 0.7152, 0.7809], ["Mg", 0.7938, 0.8958, 0.3568], ["O", 0.7785, 0.022, 0.4811], ["O", 0.4724, 0.0764, 0.4912], ["Mg", 0.0136, 0.6981, 0.5293], ["Mg", 0.3095, 0.4318, 0.7627], ["O", 0.661, 0.4395, 0.7395], ["O", 0.7411, 0.7628, 0.9406], ["O", 0.9968, 0.1181, 0.5368], ["O", 0.5143, 0.1665, 0.0088], ["O", 0.2449, 0.1743, 0.9287], ["O", 0.6125, 0.8707, 0.3646], ["O", 0.7966, 0.271, 0.8879], ["O", 0.3144, 0.03, 0.2108], ["Mg", 0.6714, 0.3863, 0.4234], ["Mg", 0.7173, 0.7766, 0.1158], ["O", 0.0304, 0.7087, 0.9154], ["Mg", 0.94, 0.2762, 0.2737], ["Mg", 0.8426, 0.7812, 0.6709], ["O", 0.4042, 0.9599, 0.8542], ["Mg", 0.5238, 0.019, 0.7484], ["O", 0.8639, 0.9324, 0.7441], ["O", 0.2106, 0.9445, 0.4137], ["O", 0.0254, 0.1825, 0.7749], ["Mg", 0.842, 0.1765, 0.5009], ["Sc", 0.97, 0.9556, 0.4961], ["O", 0.486, 0.1842, 0.7365], ["Mg", 0.5072, 0.2174, 0.3962], ["O", 0.8365, 0.6526, 0.1389], ["Mg", 0.7536, 0.0235, 0.6588], ["Mg", 0.7051, 0.5392, 0.1216], ["O", 0.0915, 0.1993, 0.2666], ["O", 0.3014, 0.4536, 0.3671], ["Mg", 0.1215, 0.2823, 0.8725], ["O", 0.3693, 0.7369, 0.0005], ["O", 0.6144, 0.5597, 0.9622]]}, "structure_after_r2scan": {"lattice_angstrom": [[11.12, 0.006, -0.032], [0.006, 11.722, -0.014], [-0.032, -0.014, 11.705]], "sites_fractional": [["Mg", 0.2834, 0.4148, 0.037], ["O", 0.96, 0.647, 0.6889], ["O", 0.1777, 0.5424, 0.0136], ["Sc", 0.8982, 0.0286, 0.1476], ["O", 0.1421, 0.4339, 0.7919], ["O", 0.0784, 0.8504, 0.6059], ["O", 0.4906, 0.7183, 0.7491], ["Mg", 0.0303, 0.5591, 0.8293], ["O", 0.83, 0.2996, 0.4014], ["Mg", 0.8754, 0.6696, 0.9751], ["O", 0.1012, 0.3914, 0.4661], ["O", 0.3552, 0.741, 0.2702], ["O", 0.886, 0.5025, 0.9307], ["O", 0.0476, 0.3152, 0.0256], ["Mg", 0.2406, 0.9176, 0.5935], ["O", 0.4079, 0.5112, 0.1154], ["Mg", 0.0403, 0.4779, 0.0876], ["Mg", 0.4156, 0.4112, 0.2445], ["Mg", 0.243, 0.6293, 0.1621], ["Mg", 0.6338, 0.6732, 0.8312], ["O", 0.1071, 0.5504, 0.2323], ["Mg", 0.1504, 0.5333, 0.3915], ["Mg", 0.4976, 0.6506, 0.068], ["Mg", 0.9806, 0.027, 0.8368], ["Mg", 0.7778, 0.9093, 0.8899], ["Mg", 0.0637, 0.8892, 0.0138], ["Mg", 0.6493, 0.1758, 0.8967], ["Mg", 0.5306, 0.7202, 0.3266], ["O", 0.7108, 0.6765, 0.671], ["Mg", 0.4062, 0.149, 0.1572], ["Mg", 0.9411, 0.59, 0.2573], ["Mg", 0.7631, 0.6509, 0.4733], ["Mg", 0.078, 0.794, 0.7671], ["O", 0.3046, 0.2911, 0.1597], ["Mg", 0.3367, 0.0555, 0.3915], ["Mg", 0.1338, 0.1579, 0.6432], ["Mg", 0.9162, 0.4279, 0.4811], ["O", 0.5332, 0.3363, 0.5274], ["O", 0.1202, 0.9318, 0.8593], ["O", 0.675, 0.3739, 0.0574], ["Mg", 0.1485, 0.1892, 0.0988], ["O", 0.7424, 0.4926, 0.5175], ["Mg", 0.6086, 0.9884, 0.4822], ["O", 0.7603, 0.9233, 0.1921], ["Mg", 0.1026, 0.3957, 0.6337], ["O", 0.5743, 0.6531, 0.4764], ["Mg", 0.4033, 0.219, 0.8981], ["O", 0.3854, 0.5116, 0.6308], ["O", 0.3696, 0.8078, 0.5566], ["O", 0.9013, 0.9735, 0.9831], ["Mg", 0.2722, 0.7814, 0.4134], ["Mg", 0.3775, 0.7904, 0.8462], ["O", 0.3268, 0.2273, 0.4185], ["Mg", 0.6464, 0.2434, 0.1735], ["Mg", 0.5959, 0.9668, 0.2333], ["O", 0.0786, 0.0314, 0.11], ["O", 0.6512, 0.0162, 0.8684], ["O", 0.5146, 0.891, 0.1105], ["Sc", 0.8625, 0.3195, 0.0343], ["Mg", 0.1958, 0.6943, 0.954], ["O", 0.9375, 0.5864, 0.4205], ["Sc", 0.5471, 0.7731, 0.6011], ["Mg", 0.5172, 0.4347, 0.0056], ["Mg", 0.2506, 0.0322, 0.8436], ["O", 0.5499, 0.1238, 0.2584], ["O", 0.391, 0.3816, 0.9057], ["O", 0.6144, 0.9292, 0.638], ["Mg", 0.3861, 0.1708, 0.617], ["Mg", 0.8151, 0.5261, 0.6723], ["Mg", 0.1969, 0.3035, 0.3338], ["Mg", 0.5762, 0.5231, 0.6003], ["O", 0.9297, 0.3969, 0.6502], ["O", 0.1728, 0.7895, 0.1039], ["O", 0.2611, 0.2975, 0.6447], ["Sc", 0.3496, 0.3874, 0.5109], ["Mg", 0.6223, 0.29, 0.6696], ["O", 0.1876, 0.6578, 0.4933], ["O", 0.6149, 0.6565, 0.1933], ["Mg", 0.7216, 0.4427, 0.8899], ["O", 0.7598, 0.1872, 0.6482], ["Mg", 0.3025, 0.6645, 0.6327], ["O", 0.5704, 0.3476, 0.29], ["O", 0.8646, 0.7963, 0.4911], ["Mg", 0.526, 0.9876, 0.9814], ["Sc", 0.3343, 0.8575, 0.1423], ["O", 0.9636, 0.9649, 0.3149], ["O", 0.8231, 0.1921, 0.1488], ["Mg", 0.1254, 0.0255, 0.2714], ["O", 0.8884, 0.431, 0.1779], ["Mg", 0.8796, 0.2669, 0.7398], ["O", 0.2704, 0.058, 0.6751], ["O", 0.234, 0.7118, 0.7821], ["Mg", 0.7987, 0.897, 0.3597], ["O", 0.7834, 0.0203, 0.4806], ["O", 0.4742, 0.0837, 0.4989], ["Mg", 0.0207, 0.6953, 0.5321], ["Mg", 0.3164, 0.4324, 0.7647], ["O", 0.6631, 0.4433, 0.7342], ["O", 0.7309, 0.764, 0.9435], ["O", 0.0122, 0.1101, 0.5389], ["O", 0.5181, 0.1612, 0.0177], ["O", 0.2407, 0.1749, 0.9344], ["O", 0.6085, 0.8693, 0.3695], ["O", 0.7867, 0.2754, 0.8821], ["O", 0.3101, 0.0215, 0.2226], ["Mg", 0.6759, 0.3828, 0.4165], ["Mg", 0.717, 0.7776, 0.1195], ["O", 0.0234, 0.7189, 0.9117], ["Mg", 0.9256, 0.281, 0.2658], ["Mg", 0.8463, 0.7815, 0.6631], ["O", 0.4051, 0.9561, 0.864], ["Mg", 0.5215, 0.0111, 0.7514], ["O", 0.8687, 0.9254, 0.7455], ["O", 0.2, 0.9489, 0.4249], ["O", 0.0264, 0.1799, 0.7776], ["Mg", 0.8533, 0.1711, 0.5009], ["Sc", 0.9994, 0.9532, 0.4854], ["O", 0.5067, 0.1868, 0.7576], ["Mg", 0.5063, 0.2175, 0.3944], ["O", 0.8493, 0.6614, 0.1376], ["Mg", 0.7633, 0.0202, 0.6543], ["Mg", 0.7267, 0.5315, 0.1301], ["O", 0.0813, 0.2042, 0.262], ["O", 0.3083, 0.4551, 0.3631], ["Mg", 0.1179, 0.2848, 0.8739], ["O", 0.3673, 0.7363, 0.0029], ["O", 0.6103, 0.5644, 0.958]]}, "run_times": ["r²SCAN and HSE06 on the channel's crystal in our DFT code (4 atoms): 11 s on 16 vCPUs (Intel Xeon).", "melt, quench and vibrations of the glass with PET-MAD, 6 runs (127 atoms): 2,487 to 2,578 s each on 4 vCPUs (AMD EPYC).", "r²SCAN relaxation of the glass in our DFT code, 6 runs (127 atoms): 144 to 797 s each on 16 vCPUs (AMD EPYC).", "levels of the glass in our DFT code, once with HSE06 and twice with dielectric-dependent PBE0, 6 runs (127 atoms): 471 to 939 s each on 16 vCPUs (AMD EPYC, Intel Xeon).", "melt and quench of the insulator on the channel with PET-MAD, 10 runs (310 atoms): 1,018 to 2,305 s each on 16 vCPUs (AMD EPYC, Intel Xeon).", "r²SCAN relaxation of the stack in our DFT code, 10 runs (400 atoms): 310 to 557 s each on 16 vCPUs (AMD EPYC, Intel Xeon)."]}